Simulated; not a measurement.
{"formula": "BaCaBr4", "space_group": "P2/c", "property": "refractive index and optical absorption", "method": {"name": "r²SCAN+rVV10 by independent particles, moved to HSE06's gap, without excitons, local fields, phonons or spin–orbit coupling", "program": "dft", "known_error": "In our tests on 54 crystals with direct gaps over 1.2 eV, it missed the refractive index measured below the gap by 3% on average, while Abbe numbers were about a quarter too high, and absorption near the edge was often only half the measured."}, "notes": ["The onsets rest on HSE06's gap, which is too narrow in such halides, and leave out excitons, which lower a real edge and so take back part of that error. In our tests on five, that gap lay from 1.5 eV under the measured edge of absorption to 0.3 above it.", "The remaining notes are on the crystal's structure and ground state.", "The gap of a halide in r²SCAN+rVV10 is typically 25 to 35% too narrow, by our tests."], "caution": "Some of these results are doubtful; see the notes after them.", "structure": {"cell": {"a": 7.335, "b": 7.593, "c": 7.608, "beta": 100.41}, "sites": [["Ba", "2e", 0, 0.2311, 0.25], ["Ca", "2f", 0.5, 0.6703, 0.25], ["Br", "4g", 0.2549, 0.0631, 0.5971], ["Br", "4g", 0.2538, 0.4404, 0.9904]], "relaxed_in": "r²SCAN+rVV10", "starting_structure": "a calculated one from the Alexandria database"}, "values": {"refractive_index_at_long_wavelengths": 1.79, "electronic_permittivity": 3.2, "refractive_index_at_589_nm": 1.82, "refractive_index_at_589_nm_by_polarisation": {"at 35° from c": 1.81, "along b": 1.82, "at 46° from a": 1.83}, "birefringence_at_long_wavelengths": 0.018, "birefringence_at_589_nm": 0.02, "abbe_number": 34, "onset_of_direct_absorption_at_1_per_μm_eV": 5.84, "onset_above_band_gap_eV": 0.1, "onset_of_direct_absorption_at_10_per_μm_eV": 6.25, "direct_absorption_at_589_nm_per_μm": 0, "efficiency_of_an_ideal_solar_cell_0.5_μm_thick_by_direct_absorption_percent": 0.0}, "ground_state": {"method": "r²SCAN+rVV10", "program": "dft", "energy_above_hull_meV_per_atom": 27, "magnetic_order": "none"}, "notes_on_the_results": {"notes": ["Every transition is moved up by 0.62 eV, which makes the least direct gap 5.75 eV, as in HSE06. That is also its band gap, to within 0.02 eV.", "The transition across r²SCAN+rVV10's least direct gap, at Γ, is allowed: its Kane energy 2|p|²/m is 2.66 eV, as a mean over polarisations. That is summed over the 2 transitions within about 0.03 eV of the lowest.", "Some polarisation reaches 1 per μm at 5.77 eV, and at 5.94 eV all of them do, a spread of 0.17 eV. The first polarisation lies at 4° from c and the last along b, 90° apart.", "Up to 13 eV, the mean ε₂, smoothed by 0.1 eV, has peaks of 6.1 at 7.8 eV and 2.7 at 11.2 eV.", "Spin–orbit coupling, which is left out, narrows the least direct gap by 0.15 eV, and may move the onsets by as much."]}, "run_times": {"this_property": ["HSE06 single point with band energies (12 atoms, 18 k-points, bands at 7 k-points): 13 s on 16 vCPUs (Intel Xeon 6975P-C).", "r²SCAN+rVV10 single point with independent-particle optics (12 atoms, 40 k-points, 140 bands, k·p interpolation between the k-points): 2.2 min on 4 vCPUs (Intel Xeon).", "r²SCAN+rVV10 single point with independent-particle optics (12 atoms, 40 k-points, 1 k-point for the optics, 59 empty bands): 59 s on 4 vCPUs (Intel Xeon).", "Together these used 16 vCPU-minutes."]}}